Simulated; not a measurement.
{"formula": "CdIn4P4Se", "space_group": "R3m", "property": "Seebeck coefficient against doping and temperature", "of": {"carriers": "electrons"}, "method": {"name": "Boltzmann equation at a constant relaxation time, on HSE06's bands with spin–orbit coupling, as our own script fitted them to its levels and r²SCAN's", "program": "The DFT code and BoltzTraP2 26.3.1", "known_error": "In our tests on 16 doped crystals with gaps under 1 eV in r²SCAN, it missed 66 measured coefficients by 20 μV/K in the median, and nine in ten by under 70. Our checks add no k-points between the lines that a note describes, so a value can occasionally be off by several times what they show, above all where many bands cross near an edge, as in a supercell."}, "notes": ["Each mass is that of one parabolic band with as many electrons and the same conductivity or Seebeck coefficient.", "The values without an axis are for grains of all orientations side by side.", "While one sign of carrier conducts, the coefficient depends on how the relaxation time changes with energy, and not on its length. The second set of values has scattering in proportion to the density of states, which in doped crystals missed measurements by more, nearly always falling short, and sometimes had the wrong sign.", "The highest power factor is sought among the dopings of 10¹⁷ to 10²¹ per cm³ that give the coefficient the carriers' own sign, and leave the Fermi level within 0.5 eV of the gap.", "Doping only moves the Fermi level in the static crystal's bands, which is crude at 10²¹ per cm³. Phonon drag and polarons are left out, and whether the crystal can be so doped or so heated isn't calculated."], "caution": "Some of these results are doubtful; see the notes after them.", "values": {"net_doping_per_cm3": [1e+18, 1e+19, 1e+20, 1e+21], "seebeck_coefficient_microvolt_per_K": {"300 K": [-195, -63, null, null], "600 K": [-284, -118, null, null], "900 K": [-341, -162, null, null]}, "seebeck_coefficient_with_scattering_by_density_of_states_microvolt_per_K": {"300 K": [-148, -30, null, null], "600 K": [-226, -66, null, null], "900 K": [-277, -100, null, null]}, "seebeck_coefficient_by_axis_microvolt_per_K": {"a": {"300 K": [-195, -63, null, null], "600 K": [-284, -118, null, null], "900 K": [-342, -165, null, null]}, "c": {"300 K": [-195, -62, null, null], "600 K": [-283, -116, null, null], "900 K": [-338, -158, null, null]}}, "conductivity_over_relaxation_time_1e18_per_ohm_m_s": {"300 K": [0.28, 2.4, null, null], "600 K": [0.26, 2.3, null, null], "900 K": [0.23, 2.1, null, null]}, "conductivity_over_relaxation_time_by_axis_1e18_per_ohm_m_s": {"a": {"300 K": [0.28, 2.4, null, null], "600 K": [0.26, 2.3, null, null], "900 K": [0.23, 2.1, null, null]}, "c": {"300 K": [0.28, 2.4, null, null], "600 K": [0.26, 2.3, null, null], "900 K": [0.23, 2.1, null, null]}}, "undoped_seebeck_coefficient_microvolt_per_K": {"600 K": -812, "900 K": -537}, "undoped_seebeck_coefficient_with_scattering_by_density_of_states_microvolt_per_K": {"600 K": -1032, "900 K": -683}, "undoped_seebeck_coefficient_by_axis_microvolt_per_K": {"a": {"600 K": -719, "900 K": -484}, "c": {"600 K": -1022, "900 K": -655}}, "undoped_conductivity_over_relaxation_time_1e18_per_ohm_m_s": {"600 K": 2.1e-05, "900 K": 0.0021}, "undoped_conductivity_over_relaxation_time_by_axis_1e18_per_ohm_m_s": {"a": {"600 K": 2.2e-05, "900 K": 0.0022}, "c": {"600 K": 1.9e-05, "900 K": 0.0019}}, "undoped_carriers_of_each_sign_per_cm3": {"600 K": 71000000000000.0, "900 K": 7900000000000000.0}, "fermi_level_above_the_conduction_band_bottom_eV": {"300 K": [0.02, 0.16, null, null], "600 K": [-0.03, 0.15, null, null], "900 K": [-0.11, 0.11, null, null]}, "conductivity_mass_in_electron_masses": {"300 K": [0.1, 0.12, null, null], "600 K": [0.11, 0.12, null, null], "900 K": [0.12, 0.13, null, null]}, "seebeck_mass_in_electron_masses": {"300 K": [0.092, 0.099, null, null], "600 K": [0.096, 0.1, null, null], "900 K": [0.1, 0.11, null, null]}, "highest_power_factor_over_relaxation_time_1e10_W_per_m_K2_s": {"300 K": 1.2, "600 K": 3.2, "900 K": 5.7}, "doping_at_that_power_factor_per_cm3": {"300 K": 2e+18, "600 K": 7e+18, "900 K": 1e+19}, "seebeck_coefficient_at_that_power_factor_microvolt_per_K": {"300 K": -133, "600 K": -138, "900 K": -138}, "gap_of_these_bands_eV": 1.24}, "structure": {"cell": {"a": 4.178, "c": 51.618}, "sites": [["Cd", "3a", 0, 0, 0], ["In", "3a", 0, 0, 0.1957], ["In", "3a", 0, 0, 0.3977], ["In", "3a", 0, 0, 0.5945], ["In", "3a", 0, 0, 0.7967], ["P", "3a", 0, 0, 0.0484], ["P", "3a", 0, 0, 0.2455], ["P", "3a", 0, 0, 0.4475], ["P", "3a", 0, 0, 0.8464], ["Se", "3a", 0, 0, 0.645]], "relaxed_in": "r²SCAN+rVV10", "starting_structure": "a calculated one, made by putting other elements into a structure from the Materials Project or the Crystallography Open Database and relaxing it with the learned potential PET-OMat"}, "ground_state": {"method": "r²SCAN+rVV10", "program": "dft", "energy_above_hull_meV_per_atom": 11, "magnetic_order": "none"}, "notes_on_the_results": {"notes": ["The bands are r²SCAN's, corrected by a fit to HSE06's own levels at 35 k-points. Near the edges the fit misses a point that is left out of it by about 2 meV, on average.", "The bands have a gap of 1.24 eV, against a gap of 0.88 eV in r²SCAN with spin–orbit coupling.", "The sums count the calculated bands' states within 1.2 eV of the band edges, with BoltzTraP2's limit on the Fermi function's argument (fd._FD_XMAX) set to 60. For the second set, our script finds the mean squared velocity at each energy in bins of 0.005 meV, on up to eight randomly shifted k-meshes.", "BoltzTraP2 interpolated the bands from 712 k-points that symmetry leaves distinct, and misses further points near the edges by about 1 meV. The crystal's lattice planes lie up to 17.2 Å apart, so each k-point near a band edge was put on a line of 16 across the zone, at right angles to those planes. As a check, the sums were repeated with lines of half as many, and with a Fourier series that is smoother from one line to the next, each time with other random shifts. That changes the given tables of Seebeck coefficients and conductivities by 1% or less, with a coefficient's size taken as at least 86 μV/K and at most 500.", "The undoped values hang on the gap, and the coefficient above all on the assumption that electrons and holes have the same relaxation time. At 600 and 900 K they hold only for a perfect crystal, since a real one's defects can outnumber so few carriers. At 300 K so few carriers cross the gap that they aren't given.", "A null Seebeck coefficient at one doping is where the Fermi level would lie over 0.5 eV beyond the gap, which wasn't calculated.", "The remaining notes are on the crystal's structure and ground state.", "At its size, the gap in r²SCAN+rVV10 is typically 20 to 40% too narrow, by our tests, and can be under half the real one."]}, "run_times": {"this_property": ["r²SCAN single point, 2 runs (10 atoms): 10 s (49 k-points) and 15 s (196 k-points) on 4 vCPUs.", "r²SCAN single point with band energies, 2 runs (10 atoms, 121 k-points): 14 s (bands at 3 k-points) and 24 s (bands at 72 k-points) on 4 vCPUs (AMD EPYC).", "r²SCAN+SOC single point with band energies, 11 runs (10 atoms, 100 k-points): from 15 s (bands at 4 k-points) to 3.5 min (bands at 123 k-points) on 16 vCPUs, summing to 14 min.", "Gaussian-process model of a hybrid's correction to the bands, 3 runs: 1 to 2 s each on 4 vCPUs (AMD EPYC), summing to 5 s.", "HSE06+SOC single point with band energies, 2 runs (10 atoms, 16 k-points, light settings): 4.1 min (bands at 13 k-points) and 4.8 min (bands at 18 k-points) on 16 vCPUs (AMD EPYC).", "BoltzTraP2, band interpolation and Boltzmann transport, 3 runs (10 atoms, 28 bands): from 63 s (712 irreducible k-points) to 84 s (368 irreducible k-points) on 4 vCPUs (AMD EPYC), summing to 3.6 min.", "Together these used 6.3 vCPU-hours."]}}